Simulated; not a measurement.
{"material": "amorphous Hf₀.₈Al₀.₂O₁.₉ on monolayer MoSe₂", "family": "amorphous insulators on monolayer channels", "design": {"channel": "MoSe2", "host": "Hf", "guest": "Al", "share": 0.2, "nitrogen": 0}, "what": "one cell of amorphous Hf₀.₈Al₀.₂O₁.₉", "formula": "Al8Hf32O76", "method": "Quenched from the melt with the learned potential PET-MAD, which also gave the vibrations, and relaxed with its cell in r²SCAN (our DFT code). The gap with vibrations is from one snapshot, so its difference from the gap at rest is noisy. A gap is at Γ. It passes over one filled level for every 20 anions, and up to as many empty ones that are spread over fewer than ten atoms. The optical permittivity is from r²SCAN in VASP.", "check_against_measurements": {"summary": "This method failed its check, against 20 barriers for holes by photoemission on MoS₂ and WS₂ of one or more layers. A change of insulator was 1.31 eV off (root mean square), where 0.5 was allowed and predicting no change gives 1.28. The values were 1.0 eV off, and the worst, one each of TiO₂ and ZnO, 2.5 eV. Three changes of channel on silica were 0.95 eV off, against 0.57. Six conduction edges by internal photoemission were from 0.4 eV too low to 1.4 eV too high. These figures are from before hydrogen was tethered to the anions in the melt. The channel's gap, which the barrier for electrons subtracts, is unchecked, as are the density, the permittivity and the bonds.", "properties": {}}, "caveats": ["By our own rule, a cell is partly crystallised if its cations' strongest Bragg peak is over half a perfect crystal's. Glassy ones have 0.15 to 0.4 of it, and some lie between.", "The hybrid's gaps of these glasses can miss those of real films by about 2 eV either way. Silica's is 9.9 eV against a measured 8.9 (Afanas'ev and Stesmans, 2000)."], "quench_ps": 13.8, "partly_crystallised": false, "density_g_cm3": 7.94, "optical_permittivity_zz": 3.74, "gap_ev": {"r2scan": 4.674, "hse06": 5.77, "dielectric_dependent_pbe0": 6.694, "dielectric_dependent_pbe0_with_vibrations": 6.729}, "cations": {"Al": {"anions_around": 4.5, "median_bond_angstrom": 1.79}, "Hf": {"anions_around": 6.344, "median_bond_angstrom": 2.113}}, "largest_force_left_ev_angstrom": 0.043, "structure_from_learned_potential": {"lattice_angstrom": [[11.472, 0.0, 0.0], [0.0, 11.472, 0.0], [0.0, 0.0, 11.472]], "sites_fractional": [["O", 0.1524, 0.9113, 0.6836], ["Hf", 0.1112, 0.095, 0.6724], ["O", 0.2647, 0.0584, 0.57], ["Hf", 0.9677, 0.1857, 0.0959], ["Hf", 0.9309, 0.8458, 0.0821], ["O", 0.7151, 0.4523, 0.353], ["O", 0.8218, 0.673, 0.4331], ["Hf", 0.8098, 0.3917, 0.9242], ["Al", 0.4338, 0.386, 0.552], ["O", 0.7011, 0.074, 0.8664], ["O", 0.3121, 0.2937, 0.9945], ["O", 0.2803, 0.4137, 0.7979], ["O", 0.4842, 0.4466, 0.9424], ["O", 0.3033, 0.6379, 0.8934], ["Hf", 0.3499, 0.2351, 0.8132], ["O", 0.507, 0.8916, 0.0012], ["O", 0.9656, 0.693, 0.0056], ["Hf", 0.6789, 0.0753, 0.2516], ["O", 0.1386, 0.5411, 0.0162], ["O", 0.0862, 0.6981, 0.7918], ["O", 0.0635, 0.6642, 0.4664], ["Hf", 0.7107, 0.4474, 0.6379], ["O", 0.9464, 0.2235, 0.2617], ["Hf", 0.2509, 0.5331, 0.6683], ["O", 0.3454, 0.0602, 0.0923], ["O", 0.7999, 0.3227, 0.7361], ["Hf", 0.9885, 0.3399, 0.6089], ["Al", 0.713, 0.149, 0.0039], ["O", 0.8578, 0.4561, 0.5406], ["Hf", 0.5616, 0.3691, 0.3322], ["O", 0.8062, 0.1031, 0.1242], ["Al", 0.5441, 0.3761, 0.0689], ["Hf", 0.4162, 0.1219, 0.4896], ["O", 0.013, 0.991, 0.0293], ["O", 0.4706, 0.2932, 0.1811], ["Hf", 0.9731, 0.5276, 0.093], ["O", 0.8758, 0.2245, 0.5146], ["O", 0.5942, 0.3716, 0.5437], ["O", 0.0724, 0.4913, 0.6704], ["O", 0.456, 0.7665, 0.5349], ["Hf", 0.9479, 0.559, 0.3997], ["O", 0.5057, 0.6674, 0.7811], ["Hf", 0.4184, 0.7793, 0.8941], ["O", 0.0279, 0.6189, 0.2451], ["Hf", 0.8653, 0.0379, 0.5248], ["O", 0.4641, 0.5039, 0.3884], ["Hf", 0.7898, 0.8157, 0.3382], ["Hf", 0.2986, 0.4718, 0.9722], ["O", 0.8878, 0.4652, 0.2493], ["O", 0.2215, 0.3623, 0.2432], ["O", 0.1752, 0.9395, 0.253], ["O", 0.1415, 0.1493, 0.1154], ["Hf", 0.7644, 0.7561, 0.6036], ["Hf", 0.196, 0.3283, 0.4102], ["O", 0.5342, 0.0545, 0.364], ["O", 0.6855, 0.492, 0.8182], ["O", 0.7653, 0.852, 0.0407], ["O", 0.9654, 0.3557, 0.0513], ["O", 0.1313, 0.2465, 0.5614], ["Hf", 0.0635, 0.7777, 0.6101], ["O", 0.1538, 0.8508, 0.4657], ["O", 0.6687, 0.838, 0.4709], ["O", 0.0036, 0.2291, 0.7417], ["O", 0.426, 0.2876, 0.4258], ["O", 0.9426, 0.8411, 0.2563], ["O", 0.3609, 0.5333, 0.1183], ["O", 0.2626, 0.1631, 0.3496], ["O", 0.1219, 0.7986, 0.1113], ["O", 0.0311, 0.3951, 0.4256], ["Hf", 0.5156, 0.8711, 0.3895], ["Hf", 0.1206, 0.7613, 0.3042], ["Hf", 0.4055, 0.604, 0.2631], ["O", 0.5901, 0.4771, 0.1781], ["O", 0.468, 0.1093, 0.8686], ["O", 0.4923, 0.7553, 0.252], ["O", 0.2653, 0.6789, 0.3128], ["O", 0.7318, 0.6846, 0.2168], ["O", 0.6547, 0.6151, 0.6051], ["Al", 0.5659, 0.564, 0.8808], ["Hf", 0.3223, 0.8767, 0.607], ["Hf", 0.1475, 0.7096, 0.9557], ["Hf", 0.1802, 0.0159, 0.4075], ["O", 0.649, 0.8966, 0.2492], ["O", 0.906, 0.6762, 0.672], ["O", 0.6932, 0.236, 0.3209], ["O", 0.6651, 0.3015, 0.0072], ["O", 0.9334, 0.4972, 0.8708], ["O", 0.6785, 0.8491, 0.7205], ["O", 0.4205, 0.8843, 0.7567], ["O", 0.2718, 0.4356, 0.5231], ["O", 0.4972, 0.0174, 0.5981], ["O", 0.8557, 0.2089, 0.9382], ["O", 0.801, 0.0068, 0.3657], ["Hf", 0.2982, 0.2312, 0.1615], ["Al", 0.5059, 0.6524, 0.6273], ["Al", 0.7373, 0.5253, 0.2096], ["Hf", 0.8474, 0.316, 0.3628], ["O", 0.9017, 0.8601, 0.5368], ["O", 0.5926, 0.0921, 0.0912], ["O", 0.7272, 0.0778, 0.6419], ["O", 0.4299, 0.5196, 0.6351], ["O", 0.9427, 0.0274, 0.6986], ["O", 0.2196, 0.1348, 0.8018], ["O", 0.7922, 0.5126, 0.0582], ["Hf", 0.5944, 0.9964, 0.7405], ["Al", 0.4735, 0.0428, 0.0101], ["O", 0.3574, 0.9416, 0.4291], ["O", 0.2614, 0.856, 0.9544], ["Al", 0.9865, 0.5845, 0.7641], ["Hf", 0.1868, 0.9712, 0.0807], ["Hf", 0.6236, 0.7842, 0.1055], ["Hf", 0.8379, 0.1495, 0.769], ["O", 0.5524, 0.6723, 0.9917], ["O", 0.0367, 0.0557, 0.4903], ["O", 0.2468, 0.7071, 0.6311], ["O", 0.4057, 0.2544, 0.6455]]}, "structure_after_r2scan": {"lattice_angstrom": [[11.641, 0.267, 0.016], [0.267, 11.565, 0.084], [0.016, 0.084, 11.104]], "sites_fractional": [["O", 0.1453, 0.9046, 0.6894], ["Hf", 0.1128, 0.0877, 0.6792], ["O", 0.2642, 0.0497, 0.5754], ["Hf", 0.9684, 0.1855, 0.0981], ["Hf", 0.933, 0.8539, 0.0725], ["O", 0.7067, 0.4513, 0.3588], ["O", 0.8285, 0.6738, 0.4353], ["Hf", 0.8101, 0.3929, 0.9266], ["Al", 0.428, 0.387, 0.5563], ["O", 0.7061, 0.0846, 0.865], ["O", 0.3205, 0.2912, 0.9954], ["O", 0.2773, 0.4083, 0.8], ["O", 0.4842, 0.4488, 0.9415], ["O", 0.3065, 0.6333, 0.8896], ["Hf", 0.3415, 0.2287, 0.8159], ["O", 0.5108, 0.8929, 0.9907], ["O", 0.9693, 0.6997, 0.996], ["Hf", 0.6759, 0.0787, 0.2551], ["O", 0.139, 0.54, 0.0151], ["O", 0.0957, 0.6802, 0.7831], ["O", 0.0653, 0.6685, 0.4646], ["Hf", 0.7089, 0.4478, 0.6313], ["O", 0.9428, 0.2239, 0.2669], ["Hf", 0.2447, 0.5366, 0.6749], ["O", 0.3474, 0.0551, 0.0897], ["O", 0.8094, 0.3313, 0.7359], ["Hf", 0.9932, 0.3372, 0.6119], ["Al", 0.7158, 0.1536, 0.0063], ["O", 0.8578, 0.451, 0.5329], ["Hf", 0.5584, 0.3673, 0.3369], ["O", 0.8068, 0.1035, 0.1288], ["Al", 0.5445, 0.3782, 0.0715], ["Hf", 0.4111, 0.1219, 0.4931], ["O", 0.0143, 0.9998, 0.0248], ["O", 0.4724, 0.2944, 0.1835], ["Hf", 0.9692, 0.5292, 0.0865], ["O", 0.879, 0.2238, 0.5225], ["O", 0.5881, 0.3684, 0.5509], ["O", 0.0689, 0.4848, 0.6716], ["O", 0.4556, 0.7621, 0.5258], ["Hf", 0.9567, 0.5589, 0.3994], ["O", 0.5071, 0.6687, 0.7772], ["Hf", 0.4171, 0.7799, 0.891], ["O", 0.0309, 0.6172, 0.2402], ["Hf", 0.8709, 0.0372, 0.5232], ["O", 0.4602, 0.505, 0.3957], ["Hf", 0.7885, 0.8145, 0.3346], ["Hf", 0.3011, 0.4703, 0.976], ["O", 0.8834, 0.4714, 0.2552], ["O", 0.2202, 0.3577, 0.2388], ["O", 0.1721, 0.9405, 0.2479], ["O", 0.1444, 0.1516, 0.1136], ["Hf", 0.7614, 0.7536, 0.6076], ["Hf", 0.2022, 0.3283, 0.4137], ["O", 0.5272, 0.06, 0.3582], ["O", 0.6844, 0.4921, 0.8167], ["O", 0.7681, 0.8512, 0.0403], ["O", 0.9622, 0.3557, 0.055], ["O", 0.1364, 0.2409, 0.5639], ["Hf", 0.0588, 0.779, 0.6102], ["O", 0.1538, 0.8525, 0.4643], ["O", 0.6682, 0.8361, 0.4708], ["O", 0.0068, 0.2239, 0.7482], ["O", 0.4193, 0.29, 0.4259], ["O", 0.9396, 0.8397, 0.2513], ["O", 0.3602, 0.5337, 0.1244], ["O", 0.2672, 0.1608, 0.3516], ["O", 0.1174, 0.8028, 0.1058], ["O", 0.0387, 0.3957, 0.4272], ["Hf", 0.5166, 0.8765, 0.3866], ["Hf", 0.1189, 0.7617, 0.3004], ["Hf", 0.4134, 0.6111, 0.2633], ["O", 0.5863, 0.4798, 0.1812], ["O", 0.4712, 0.1064, 0.8609], ["O", 0.4935, 0.762, 0.2471], ["O", 0.2678, 0.6856, 0.3037], ["O", 0.7265, 0.6843, 0.2205], ["O", 0.6535, 0.6152, 0.5999], ["Al", 0.5641, 0.5641, 0.8818], ["Hf", 0.3136, 0.8642, 0.599], ["Hf", 0.1505, 0.7063, 0.954], ["Hf", 0.1822, 0.0165, 0.4041], ["O", 0.6466, 0.9012, 0.2452], ["O", 0.9047, 0.676, 0.6781], ["O", 0.6941, 0.2362, 0.3294], ["O", 0.67, 0.3065, 0.0132], ["O", 0.9334, 0.5008, 0.8823], ["O", 0.6811, 0.8528, 0.7276], ["O", 0.4057, 0.8793, 0.7486], ["O", 0.2685, 0.4377, 0.528], ["O", 0.5096, 0.0189, 0.5918], ["O", 0.8567, 0.211, 0.9401], ["O", 0.7976, 0.0018, 0.3665], ["Hf", 0.3017, 0.2243, 0.1645], ["Al", 0.5021, 0.6456, 0.6207], ["Al", 0.7319, 0.5276, 0.2142], ["Hf", 0.8423, 0.3204, 0.3692], ["O", 0.8991, 0.8595, 0.5422], ["O", 0.5933, 0.0954, 0.087], ["O", 0.7315, 0.0826, 0.638], ["O", 0.4244, 0.5191, 0.6419], ["O", 0.9441, 0.0279, 0.7028], ["O", 0.2187, 0.1257, 0.8141], ["O", 0.7876, 0.5167, 0.0593], ["Hf", 0.6048, 0.0061, 0.7379], ["Al", 0.4774, 0.0422, 0.008], ["O", 0.3562, 0.942, 0.4236], ["O", 0.2615, 0.85, 0.9538], ["Al", 0.9866, 0.5803, 0.7678], ["Hf", 0.1871, 0.9744, 0.0724], ["Hf", 0.6253, 0.787, 0.1007], ["Hf", 0.8402, 0.1553, 0.7657], ["O", 0.5521, 0.671, 0.9958], ["O", 0.0389, 0.055, 0.4899], ["O", 0.2476, 0.7044, 0.6229], ["O", 0.3999, 0.2504, 0.6453]]}, "run_times": ["r²SCAN and HSE06 on the channel in our DFT code, 2 runs (3 to 12 atoms): 10 to 58 s each on 16 vCPUs (AMD EPYC).", "melt, quench and vibrations of the glass with PET-MAD, 6 runs (116 atoms): 1,861 to 2,797 s each on 4 vCPUs (AMD EPYC).", "r²SCAN relaxation of the glass in our DFT code, 6 runs (116 atoms): 190 to 754 s each on 16 vCPUs (AMD EPYC, Intel Xeon).", "levels of the glass in our DFT code, once with HSE06 and twice with dielectric-dependent PBE0, 6 runs (116 atoms): 586 to 992 s each on 16 vCPUs (AMD EPYC, Intel Xeon).", "melt and quench of the film with PET-MAD, 16 runs (128 atoms): 2,129 to 2,770 s each on 4 vCPUs (AMD EPYC).", "relaxation of the sheet on the film with PET-MAD and D3, 16 runs (164 atoms): 419 to 1,686 s each on 4 vCPUs (AMD EPYC).", "r²SCAN+rVV10 relaxation of the stack in our DFT code, 16 runs (164 atoms): 115 to 272 s each on 16 vCPUs (AMD EPYC)."]}